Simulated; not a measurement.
{"formula": "Zr3Ta2Ga3", "space_group": "P6_3/mcm", "property": "plasma frequency and Fermi velocity", "method": {"name": "r²SCAN", "program": "The DFT code and BoltzTraP2 26.3.1", "known_error": "In our tests on 28 metals, its plasma frequencies missed the measured ones by 13% in the median and were mostly too high, most of all in the magnets Fe and FeSn, at 1.7 and 2.6 times the measured."}, "notes": ["BoltzTraP2 interpolated the bands from 952 irreducible k-points. The sums over the Fermi surface are at 300 K, without spin–orbit coupling. The plasma frequency is Drude's, unscreened. All electrons are taken to have one mean free path λ, which isn't calculated. Correlations that make electrons heavier are left out."], "structure": {"cell": {"a": 7.955, "c": 5.477}, "sites": [["Zr", "6g", 0.2491, 0, 0.25], ["Ta", "4d", "1/3", "2/3", 0], ["Ga", "6g", 0.6032, 0, 0.25]], "relaxed_in": "r²SCAN", "starting_structure": "a calculated one from the Open Quantum Materials Database"}, "values": {"plasma_frequency_eV": 2.55, "rms_fermi_velocity_1e5_m_per_s": 3.45, "resistivity_times_mean_free_path_1e-16_ohm_m2": 29.0, "lowest_plasma_frequency_eV": 2.22, "highest_plasma_frequency_eV": 3.09, "resistivity_times_mean_free_path_along_best_axis_1e-16_ohm_m2": 23.3, "resistivity_times_mean_free_path_along_worst_axis_1e-16_ohm_m2": 33.0}, "ground_state": {"method": "r²SCAN", "program": "dft", "energy_above_hull_meV_per_atom": 3, "magnetic_order": "none"}, "notes_on_the_results": {"notes": ["The plasma frequency is 2.22 eV in the ab plane and 3.09 along c, with a root mean square of 2.55. On their own k-mesh, these sums have 0.39 states per eV and atom at the Fermi level.", "The resistivity times λ is 33.0 × 10⁻¹⁶ Ω m² in the ab plane and 23.3 along c, with a harmonic mean of 29.0."]}, "run_times": {"this_property": ["r²SCAN single point with band energies, 9 runs (16 atoms, 175 k-points): from 9 s (bands at 35 k-points) to 57 s (bands at 952 k-points) on 16 vCPUs (AMD EPYC), summing to 4.2 min.", "BoltzTraP2, band interpolation and Boltzmann transport, 5 runs (16 atoms, 10 bands): from 3 s (35 irreducible k-points) to 11 s (952 irreducible k-points) on 4 vCPUs (AMD EPYC), summing to 26 s.", "Together these used 68 vCPU-minutes."]}}